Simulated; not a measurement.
{"material": "amorphous Si₅₈Y₃₇Al₅ oxynitride with 44% N", "nominal_atomic_percent": {"Al": 2.03, "N": 26.17, "O": 33.3, "Si": 23.51, "Y": 15.0}, "how_its_cells_were_made": "The learned potential PET-MAD-S 1.6 cooled 6 melts of about 99 atoms (starting temperature 3800 to 4300 K) at 84 to 94 K/ps, with its pressure corrected to DFT's, to 45% of their starting temperature, and then to 300 K in a few ps. VASP, in r²SCAN+rVV10 without spin, then relaxed each glass's atoms and volume at 0 K. Springs kept the hot anions from pairing. So fast a quench leaves more disorder than a real glass has, and the composition may really crystallise or unmix.", "cell": "Number 2 of 6. One cell's values scatter about the glass's.", "atoms_in_the_cell": {"Al": 2, "N": 25, "O": 34, "Si": 23, "Y": 15}, "structure": {"method": "A learned potential's quench, last relaxed in r²SCAN+rVV10 by our DFT code.", "cubic_cell_side_angstrom": 10.717, "positions_angstrom": {"Al": [[5.54, 1.41, 4.62], [9.82, 0.23, 7.83]], "N": [[5.76, 9.33, 9.85], [8.97, 5.41, 0.45], [4.34, 3.16, 1.42], [3.24, 7.17, 2.7], [8.82, 0.76, 3.15], [9.51, 3.5, 6.01], [1.58, 3.04, 6.4], [6.79, 2.2, 5.84], [3.71, 6.37, 5.43], [5.87, 1.25, 2.89], [0.17, 1.8, 4.24], [2.81, 9.26, 4.15], [4.02, 5.35, 8.05], [4.87, 5.05, 3.37], [0.75, 4.71, 4.53], [4.45, 9.61, 1.72], [6.95, 0.1, 7.85], [9.65, 3.59, 2.48], [8.14, 8.13, 9.58], [0.59, 5.74, 1.71], [10.03, 9.07, 7.77], [9.94, 10.28, 10.12], [5.2, 1.0, 0.04], [9.07, 0.35, 6.05], [5.91, 7.67, 4.03]], "O": [[1.6, 9.24, 1.76], [6.24, 6.64, 6.53], [6.36, 10.57, 5.18], [5.38, 4.29, 6.15], [3.22, 10.16, 9.9], [8.17, 8.15, 5.77], [3.05, 1.19, 1.99], [8.36, 2.77, 0.19], [3.91, 2.0, 4.82], [7.59, 4.02, 7.74], [5.17, 5.17, 0.39], [10.05, 4.26, 8.55], [2.03, 5.09, 9.6], [2.01, 2.7, 0.08], [1.93, 7.1, 7.9], [2.37, 0.29, 6.45], [0.68, 1.03, 8.23], [9.68, 7.75, 2.16], [1.82, 3.53, 2.62], [3.02, 1.94, 8.41], [0.26, 7.53, 5.64], [9.44, 6.52, 7.37], [7.92, 5.77, 4.62], [0.19, 1.3, 1.48], [3.74, 7.13, 10.08], [8.96, 1.83, 8.33], [6.24, 7.42, 0.84], [6.15, 6.5, 9.13], [4.5, 9.12, 7.27], [7.63, 9.69, 1.12], [10.51, 7.45, 10.32], [6.98, 4.11, 2.05], [5.54, 2.61, 8.34], [10.71, 9.84, 4.05]], "Si": [[7.06, 7.04, 5.08], [7.39, 0.57, 6.3], [4.84, 1.46, 1.63], [9.1, 3.27, 7.61], [7.02, 8.63, 0.02], [9.73, 8.73, 9.45], [10.01, 1.9, 2.7], [0.28, 3.16, 5.3], [9.77, 0.37, 4.54], [3.13, 8.85, 2.47], [4.58, 10.06, 0.11], [5.27, 6.68, 10.46], [6.26, 3.25, 7.07], [1.89, 1.62, 7.3], [2.91, 6.3, 8.9], [8.41, 4.0, 1.22], [9.66, 7.94, 6.56], [0.46, 4.55, 2.87], [5.33, 4.48, 1.9], [4.78, 5.8, 6.63], [10.04, 6.65, 1.01], [4.46, 6.7, 3.79], [2.71, 2.72, 1.55]], "Y": [[0.61, 5.53, 6.86], [6.5, 8.56, 7.81], [1.37, 0.41, 10.4], [8.21, 5.88, 9.06], [4.6, 0.34, 8.22], [3.24, 4.08, 4.72], [0.36, 4.17, 10.48], [0.96, 7.66, 3.47], [7.8, 3.75, 4.34], [2.72, 8.61, 6.3], [2.24, 0.58, 4.17], [9.86, 9.9, 1.73], [7.53, 0.88, 9.97], [6.37, 9.7, 3.03], [3.97, 3.55, 9.57]]}}, "density": {"method": "The volume that VASP's r²SCAN+rVV10 gave after the learned potential's quench.", "known_error": "It was 4% from the measured density (root mean square) in 45 oxide glasses and dense films.", "g_per_cm3": 3.95}, "thermal_conductivity": {"method": "Calculated by the harmonic theory of Allen and Feldman, in r²SCAN+rVV10 without spin, by our plane-wave PAW DFT code. That relaxed the cell's atoms again at its volume, to 0.003 eV/Å, and found its force constants by perturbation theory, at 500 eV and Γ. They were interpolated to 4×4×4 wavevectors, with the long-ranged forces of the Born charges. A mode's diffusivity sums its couplings to the others by the heat flux, and we gave that sum's delta function a Gaussian's standard deviation of 1.4 meV, which is four spacings of the lower half of the modes. The modes have Bose–Einstein statistics, and the structure is frozen at every temperature. Anharmonicity, the long free paths of sound waves, any electrons' heat and a film's interfaces are left out.", "known_error": "It usually reads low, and it failed its check on films. For about 55 bulk oxide glasses at room temperature, it gave a median 0.8 of the measured value, and 0.65 to 1.1 for eight in ten. About a quarter of those were measured as diffusivities, which we multiplied by our own heat capacities. For 19 oxide and nitride films the median was 0.8 too, but that range was 0.5 to 1.6, and it predicted the changes between one laboratory's films no better than assuming none. In–Zn and In–Ga–Zn oxides read 0.45 to 0.75, and no oxide of Hf or Zr could be checked. Other temperatures are nearly unchecked, and the cold values can be much lower still, as Si₃N₄'s was at 100 K.", "cautions": ["Some of these results are doubtful; see the notes after them."], "at_300_k_w_per_m_k": 0.873, "along_x_y_and_z_at_300_k_w_per_m_k": [0.888, 0.876, 0.854], "by_temperature_w_per_m_k": {"100 K": 0.434, "150 K": 0.604, "200 K": 0.723, "250 K": 0.809, "300 K": 0.873, "400 K": 0.959, "500 K": 1.01, "600 K": 1.04}, "notes_on_the_results": {"cautions": ["In this cell, some interpolated modes away from Γ are imaginary, and are left out."]}}, "dielectric_response": {"method": "Perturbation theory in r²SCAN+rVV10 by our DFT code, on a shifted 2×2×2 mesh, with the ions' part from the harmonic modes at Γ. One soft mode can dominate that part in a cell.", "known_error": "These weren't themselves checked against measurements. In 356 oxide cells both constants were a median 2% above those of a method in VASP, whose static constant erred by about 25% against measured oxides. That one was 1.6 to 1.8 times too high for five of nine films with much La or Zr, and only 0.4 to 0.6 of the four highest measured constants, those of Nb₂O₅, SrTa₂O₆, LaLuO₃ and a bismuth borate.", "electronic_dielectric_constant": 3.86, "static_dielectric_constant": 14.7, "mean_born_charges_e": {"Al": 2.73, "N": -2.49, "O": -2.12, "Si": 3.18, "Y": 3.72}}, "run_times": ["r²SCAN+rVV10 relaxation, perturbation theory with a field and Allen–Feldman sums in our DFT code (99 atoms): 406 s on 16 vCPUs (AMD EPYC)."]}